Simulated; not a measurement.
{"formula": "Ta4AlC3", "space_group": "P6_3/mmc", "property": "a first look at the mean thermal expansion and, from orthorhombic up, each axis's", "method": {"name": "quasi-harmonic phonons in a learned potential, starting from the crystal as relaxed in r²SCAN", "program": "the learned potential PET-OMAD", "settings": {"potential": "PET-OMAD"}, "run_in": "PET-OMAD", "by_quantity": ["bulk modulus: PET-OMAD, Reuss's bound at 300 K, on a structure that the potential relaxed and DFT didn't", "Grüneisen parameter: PET-OMAD, quasi-harmonic to first order, on a structure that the potential relaxed and DFT didn't, at 300 K", "heat capacity: PET-OMAD, quasi-harmonic to first order, at constant pressure, on a structure that the potential relaxed and DFT didn't, at 300 K", "linear thermal expansion: PET-OMAD, quasi-harmonic to first order, on a structure that the potential relaxed and DFT didn't, at 300 K; a mean over directions", "mean linear thermal expansion: PET-OMAD, quasi-harmonic to first order, on a structure that the potential relaxed and DFT didn't; a mean over directions"], "in_general": "The potential, not DFT, relaxes the crystal, whose phonons are calculated with it pulled and pushed. Grüneisen's relation gives the expansion, at the volume of 0 K. A potential's phonons can change erratically with strain. Which axis expands most is often wrong. The potential gives the forces and stresses. Our own scripts relax the crystal and take its compliance and force constants by finite differences, phonopy interpolates those, and the scripts sum over the modes.", "caveats": ["The phonons are on a dense mesh, with the crystal pulled and pushed a little. The axes are those of its cell in P6_3/mmc, with a = 3.08 and c = 24.48 Å. The values along them are very unsure: the length of our pulls alone can part two equivalent directions by 10 × 10⁻⁶/K, as it did when hcp Zr was treated as orthorhombic.", "In our test PET-OMAD ranked the axes rightly for only 11 of 22 crystals. It leaves out electrons, spins, defects, melting and other changes of phase, and any anharmonicity beyond the modes' shift with strain.", "This first-order formula was chosen here over the full quasi-harmonic one because it matched measured expansions better, and this crystal may have been among those compared.", "Two forms have this group. This is β, with some Ta in trigonal prisms of C, and α is calculated apart."]}, "notes": ["Thermal expansion, quasi-harmonic to first order, in the learned potential PET-OMAD, which learned PBEsol. The potential itself relaxed the crystal, to 12.54 Å³ per atom, and every value here is for that structure, which DFT didn't relax. The phonons are on a dense mesh, with the crystal pulled and pushed a little. The axes are those of its cell in P6_3/mmc, with a = 3.08 and c = 24.48 Å. The values along them are very unsure: the length of our pulls alone can part two equivalent directions by 10 × 10⁻⁶/K, as it did when hcp Zr was treated as orthorhombic. In our test PET-OMAD ranked the axes rightly for only 11 of 22 crystals. It leaves out electrons, spins, defects, melting and other changes of phase, and any anharmonicity beyond the modes' shift with strain."], "values": {"mean_linear_thermal_expansion_at_300_K_by_a_learned_potential_in_10⁻⁶/K": 5.8, "mean_linear_thermal_expansion_from_300_to_1000_K_by_a_learned_potential_in_10⁻⁶/K": 6.8, "mean_Grüneisen_parameter_at_300_K_by_a_learned_potential": 1.53, "thermal_pressure_coefficient_at_300_K_by_a_learned_potential_in_MPa/K": 3.91, "Reuss_bulk_modulus_at_300_K_by_a_learned_potential_in_GPa": "222.9 (and 231.2 at 0 K without vibrations)", "heat_capacity_at_constant_pressure_at_300_K_by_a_learned_potential_in_J/(K·mol_of_atoms)": 19.5, "thermal_expansion_along_a_at_300_K_by_a_learned_potential_in_10⁻⁶/K": 7.7, "thermal_expansion_along_b_at_300_K_by_a_learned_potential_in_10⁻⁶/K": 7.7, "thermal_expansion_along_c_at_300_K_by_a_learned_potential_in_10⁻⁶/K": 1.8}, "structure": {"cell": {"a": 3.089, "c": 24.614}, "sites": [["Ta", "4f", "1/3", "2/3", 0.0547], ["Ta", "4f", "1/3", "2/3", 0.6593], ["Al", "2c", "1/3", "2/3", 0.25], ["C", "2a", 0, 0, 0], ["C", "4e", 0, 0, 0.1104]], "relaxed_in": "r²SCAN", "starting_structure": "a calculated one from the Materials Project"}, "notes_on_the_results": {"notes": ["At 300 K the mean linear coefficient is 5.8 × 10⁻⁶/K: 7.7 across c and 1.8 along c. The mean coefficient is 2.9 at 100 K, 4.8 at 200 K, 6.3 at 400 K, 6.6 at 500 K, 6.9 at 700 K, 7.1 at 1000 K and 7.2 at 1300 K, and averages 6.8 from 300 to 1000 K. The modes and the stiffness are kept as at 0 K, so a real crystal's coefficient usually rises further when hot.", "At 300 K the coefficient is the mean Grüneisen parameter, 1.53, times the heat capacity, 2.55 J/(K cm³), over three times the bulk modulus, 226.0 GPa by Reuss's bound, all at the volume that zero-point motion gives at 0 K. The first two multiply to the thermal pressure coefficient, by which the pressure rises at fixed volume: 3.91 MPa/K.", "The lowest third of the modes, at 124 cm⁻¹ on average and with 96% of their kinetic energy on Ta, have a Grüneisen parameter of 1.35, and add 2.1 × 10⁻⁶/K to the mean coefficient. For the middle third (254 cm⁻¹, 52% on Ta) those are 1.88 and 2.6, and for the highest (634 cm⁻¹, 98% on C) 1.28 and 1.0.", "If the cell were held, the thermal pressure would grow by 4.28 across c and 3.10 along c, in MPa/K. The compliances that turn that into strain, at the volume of 0 K, are S₁₁ + S₁₂ = 2.60, S₁₃ = −1.08 and S₃₃ = 3.57 per TPa.", "Zero-point motion changes the static crystal's volume by +0.52%, and warming to 300 K by a further +0.31%. That takes the bulk modulus from the static crystal's 231.2 GPa to 222.9. The heat capacity at 300 K is 19.4 J/(K·mol of atoms) at constant volume, and 19.5 at constant pressure."]}, "run_times": {"this_calculation": ["The learned potential PET-OMAD, relaxation (16 atoms): 13 s on 4 vCPUs (AMD EPYC).", "The learned potential PET-OMAD, relaxation, and quasi-harmonic phonons in supercells (16-atom unit cell): 8.3 min on 4 vCPUs (AMD EPYC).", "Together these used 34 vCPU-minutes."]}}